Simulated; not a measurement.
{"formula": "Sr5SeS4", "space_group": "C2/m", "property": "effective masses", "method": {"name": "r²SCAN+rVV10 without spin–orbit coupling or phonons, as the bare bands' conductivity masses, averaged over each edge's carriers at 300 K", "program": "The DFT code and BoltzTraP2 26.3.1", "known_error": "In our tests against HSE06 with spin–orbit coupling, r²SCAN's mean masses were 8% off for the electrons of 12 semiconductors and 13% off for the holes of nine, which were mostly too light."}, "notes": ["A carrier's mass is the harmonic mean over directions.", "The distance to the next band is the least at one k-point, among the states within 0.1 eV of the edge.", "Coordinates of k are in the reciprocal axes of the conventional cell.", "The remaining notes are on the crystal's structure and ground state.", "The gap in r²SCAN+rVV10 is typically 20 to 30% too narrow, by our tests."], "structure": {"cell": {"a": 14.216, "b": 4.285, "c": 10.502, "beta": 119.5}, "sites": [["Sr", "2a", 0, 0, 0], ["Sr", "4i", 0.2019, 0, 0.8045], ["Sr", "4i", 0.3969, 0, 0.6034], ["Se", "2c", 0, 0, 0.5], ["S", "4i", 0.2007, 0, 0.2981], ["S", "4i", 0.4008, 0, 0.0996]], "relaxed_in": "r²SCAN+rVV10", "starting_structure": "a calculated one from the Alexandria database"}, "values": {"electron_mass_mₑ": 0.41, "electron_density_of_states_mass_mₑ": 1.0, "effective_density_of_conduction_states_at_300_K_per_cm3": 2.6e+19, "conduction_bottom_at": "zone-boundary point k = (0.5, 0.5, 0)", "distance_to_the_next_conduction_band_eV": 1.17, "hole_mass_mₑ": 0.94, "hole_masses_by_direction_mₑ": {"along b": 0.7, "at 4° from [10−1]": 0.98, "at 21° from the normal to the ab plane": 1.3}, "hole_density_of_states_mass_mₑ": 1.1, "effective_density_of_valence_states_at_300_K_per_cm3": 3.1e+19, "valence_top_at": "Γ", "distance_to_the_next_valence_band_eV": 0.0}, "ground_state": {"method": "r²SCAN+rVV10", "program": "dft", "energy_above_hull_meV_per_atom": 5, "magnetic_order": "none"}, "run_times": {"this_property": ["r²SCAN+rVV10 single point with band energies, 6 runs (10 atoms, 36 k-points): from 7 s (bands at 56 k-points) to 15 s (bands at 320 k-points) on 16 vCPUs (AMD EPYC), summing to 65 s.", "BoltzTraP2, band interpolation and Boltzmann transport (10 atoms, 5 bands, 615 irreducible k-points): 22 s on 4 vCPUs (Intel Xeon).", "Together these used 19 vCPU-minutes."]}}